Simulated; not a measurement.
{"formula": "SrSc2O4", "space_group": "Pnma", "property": "point defect", "of": {"defect": "Li on Sr's site"}, "method": {"name": "r²SCAN supercell at one k-point, searched from several starting structures in PBEsol, corrected for its size, and set against HSE06's band edges", "program": "VASP 6.6.1, with our DFT code for the band edges and the permittivity, and pydefect 0.10.1 for the correction", "known_error": "Twenty-four acceptors' levels were 0.26 eV from measured ones on average, and mostly too deep, and localised holes were up to 0.8 eV too deep; formation energies were 0.5 eV off for Schottky and Frenkel pairs, nearly all in halides, and a like calculation of neutral oxygen vacancies was 0.8 eV off."}, "notes": ["Charges from +1 to −1 were calculated, in a supercell of 84 atoms whose images lie 9.6 Å apart. There, at one mean-value k-point, away from Γ, VASP relaxed nine defect structures with PBEsol, and then, with r²SCAN, the best at each charge that the defect held. A relaxation stops, often at its first step in the second functional, once it is predicted to gain under 4 meV more in the first or 8 meV in the second, and that gain is counted. One that runs out of steps may have up to 50 meV left. The size correction (after Kumagai and Oba) uses a static permittivity of 16 to 21 by axis.", "The remaining notes are on the crystal's structure and ground state.", "The gap in r²SCAN is typically 20 to 30% too narrow, by our tests."], "caution": "The crystal's structure or ground state is in some doubt; see the notes after the results.", "values": {"host_band_gap_eV": 5.15, "stable_charges": [1, 0, -1], "transition_levels": [{"charges": "+1/0", "above_valence_band_eV": 0.52, "below_conduction_band_eV": 4.64}, {"charges": "0/-1", "above_valence_band_eV": 0.66, "below_conduction_band_eV": 4.5, "kind": "hole localised at the defect"}], "formation_energy_with_fermi_level_at_valence_band_top_eV": {"+1": 1.48, "0": 2.0, "-1": 2.65}, "formation_energy_with_fermi_level_in_mid_gap_eV": 0.08, "growth_for_these_energies": {"favours_the_defect": "most", "chemical_potentials_from_elements_at_0_K_eV": {"Li": -2.8, "Sr": -5.14}, "in_equilibrium_with": ["O₂ gas at 1000 K and 1 bar", "solid Sc₂O₃ from the Materials Project", "solid LiScO₂ from the Materials Project"]}, "unpaired_electrons": {"+1": 0, "0": 1, "-1": 0}, "capture_of_a_carrier": {"charge_before": 0, "captures": "electron", "zero_phonon_line_eV": 4.5, "relaxation_energy_eV": 1.06, "mean_phonon_energy_meV": 57, "huang_rhys_factor": 18.6, "classical_barrier_to_nonradiative_capture_eV": 2.8, "emission_peak_if_radiative_eV": 3.44, "emission_width_at_300_K_eV": 0.64}}, "structure": {"cell": {"a": 9.696, "b": 3.186, "c": 11.295}, "sites": [["Sr", "4c", 0.2447, 0.25, 0.1537], ["Sc", "4c", 0.0697, 0.25, 0.39], ["Sc", "4c", 0.0787, 0.25, 0.8939], ["O", "4c", 0.0745, 0.25, 0.5737], ["O", "4c", 0.2925, 0.25, 0.8403], ["O", "4c", 0.3835, 0.25, 0.5205], ["O", "4c", 0.4782, 0.25, 0.2834]], "relaxed_in": "r²SCAN", "starting_structure": "a calculated one from the Alexandria database"}, "ground_state": {"method": "r²SCAN", "program": "our DFT code", "energy_above_hull_meV_per_atom": 0, "magnetic_order": "none"}, "notes_on_the_results": {"notes": ["Aligned by the mean electrostatic potential, HSE06's valence-band top lies 0.71 eV below r²SCAN's, and its conduction-band bottom 0.43 eV above r²SCAN's, whose gap is 4.01 eV with the supercell's settings. Unless it is said below, a deep level stays put while those edges move, so its depth changes by that edge's shift.", "At the level (0/−1) the hole is localised on a single O (one with 3 Sc and 1 Sr neighbours). Its energy is taken from the orbital that it empties, in the distorted cell with that orbital filled, since r²SCAN would spread it out, and moves with the valence-band top from r²SCAN to HSE06.", "At a charge of −1, it has 4 O at 2.12 to 2.26 Å, where Sr had 8 O at 2.52 to 2.70 Å (of which 4 O are now 3.22 to 3.57 Å away), and lies 0.9 Å off the site. At a charge of +1, it has 5 O at 1.92 to 2.69 Å, where Sr had 8 O at 2.52 to 2.70 Å (of which 3 O are now 3.02 to 3.31 Å away), and lies 0.6 Å off the site, and one O atom has moved 1.2 Å off its site, and two O have formed a bond of 1.52 Å. At a charge of 0 the defect has the localised hole. 70% of its orbital is on one O. The O's 3 bonds to Sc, of 2.07 to 2.10 Å, lengthen by 0.13 Å, and its bond to Sr, of 2.57 Å, lengthens by 0.08 Å.", "At a charge of 0 the defect can capture an electron from the conduction-band bottom, which frees 4.50 eV. The atoms then move, by 2.0 amu^½ Å in mass-weighted distance, and give 1.06 eV to phonons, so the emission peaks at 3.44 eV. Of that relaxation, 0.35 eV is the correction for the cell's size, mostly for the ions' polarisation beyond it. The motion and its forces are only those within the cell. By the forces that set off that motion, the phonons' mean energy is 57 meV, and so the Huang–Rhys factor is 19. That makes the band 0.58 eV wide at half its height in the cold, and 0.64 eV at 300 K. The two states' parabolas cross 2.8 eV up, which is the classical barrier to capture without light. Any error in HSE06's gap passes into these energies. Stiff modes rule the phonons' mean energy, so the Huang–Rhys factor is a lower bound. In our tests in GaN, this method's emission peaks were 0.15 to 0.9 eV too low.", "By this method a hole also traps itself in the perfect crystal, by 0.41 eV, so no more than the rest of its depth binds it to the defect.", "O₂ is taken as no richer than at 1000 K and 1 bar, and all else is at 0 K. With the Fermi level less than 2.50 eV below the conduction-band bottom its energy is below zero, so it would form until it had pushed the Fermi level back.", "By this method, the last hole at a charge of +1 is bound hardly more deeply, if at all, than one that traps itself in the perfect crystal, which gains 0.41 eV with its self-interaction avoided. So it may belong or pass to the host, and that charge may not be stable. The charge 0 is stable by only 0.07 eV, which is within this method's error, so it may not be stable at all. This Li has no valence electron left to give once the defect's charge is −1, so at +1 the further holes are on the host's atoms. Only the nearest neighbours are listed, so longer bonds may be left out. HSE06 often makes so wide a gap too narrow, by a few tenths of an eV or, in the widest, by over 2 eV, so levels may lie further from one edge or both than is given, and one just inside the true gap may be missed. The edges' error also passes into the formation energies of charged states, and of those with a shallow or localised carrier.", "The remaining notes are on the crystal's structure and ground state.", "Only estimates put some other structures of this formula higher, so one may still be lower. They rest partly on a stored DFT result in ABINIT's r²SCAN, shifted by a fit to the scale of our DFT code's r²SCAN, and partly on a structure that a learned potential relaxed, and DFT didn't."]}, "run_times": {"this_property": ["Our DFT code, r²SCAN single point (28 atoms, 24 k-points): 12 s on 4 vCPUs (AMD EPYC).", "Our DFT code, HSE06 single point with band energies (28 atoms, 24 k-points, bands at 1 k-point): 1.9 min on 16 vCPUs (AMD EPYC).", "Our DFT code, r²SCAN single point with band energies (28 atoms, 81 k-points, bands at 4 k-points): 7 s on 16 vCPUs (AMD EPYC).", "Our DFT code, r²SCAN DFPT Γ-point phonons, permittivity and Born charges with their ground state (28 atoms, 24 k-points, further k-points of its own for the field's response): 60 s on 16 vCPUs (AMD EPYC).", "pydefect, finite-size charge corrections, 16 runs: 2 to 5 s each on 4 vCPUs (AMD EPYC), summing to 53 s.", "Its runs, timed or not, include those on the perfect crystal, and any on an element, but not those behind its hull of competing phases."]}}